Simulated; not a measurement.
{"material": "amorphous Ge₀.₉Ti₀.₁O₂ on GaN", "family": "amorphous insulators on GaN and silicon carbide", "design": {"channel": "GaN", "host": "Ge", "guest": "Ti", "share": 0.1, "nitrogen": 0}, "what": "one periodic stack of amorphous Ge₀.₉Ti₀.₁O₂ and GaN(0001), with two interfaces", "formula": "Ga120Ti4Ge36H18N120O89", "method": "Quenched from the melt with the learned potential PET-MAD, and partly relaxed in r²SCAN with the channel's inner planes held. The barriers use this stack's line-up, HSE06 edges for the channel, and dielectric-dependent PBE0 edges for the vibrating glass. The channel is two mirrored halves, whose backs are capped with hydrogen and face each other across a gap.", "check_against_measurements": {"summary": "Barriers for holes were compared with 18 photoemission values from three groups, mostly of simple oxides on GaN. A change of insulator within one group's values was 0.63 eV off, against 1.03 eV for predicting no change, but among the metal oxides alone it was hardly better than predicting no change. Barriers for electrons failed the same check (1.6 eV off, no better than no change), and oxynitrides, the interface's own dipole and the other properties are unchecked.", "properties": {"barrier for holes": {"bar": "missed, with an error in a change of 0.63 eV, where 0.5 was allowed and predicting no change gives 1.03", "least_change_taken_as_resolved": "0.65 eV"}}, "failed": {"barrier for electrons": "an error in a change of 1.63 eV, against a bar of 0.50 and 1.60 for predicting no change"}}, "known_limit": "Against 12 measured cases on GaN and SiC, ten of this method's conduction edges were within about 0.8 eV, as often high as low. MgO's was about 3 eV too low, and that of an oxide of Al and Ti 1.5 eV too high. So a change in the barrier for electrons between insulators was no better than predicting none.", "caveats": ["By our own rule, a cell is partly crystallised if its cations' strongest Bragg peak is over half a perfect crystal's. Glassy ones have 0.15 to 0.4 of it, and some lie between.", "The hybrid's gaps of these glasses can miss those of real films by about 2 eV either way. Silica's is 9.9 eV against a measured 8.9 (Afanas'ev and Stesmans, 2000), and MgO's barriers on GaN are 2.3 eV for holes and 0.1 for electrons, against a measured 1.2 and 2.8 (Supardan and colleagues, 2019)."], "quench_ps": 14.4, "partly_crystallised": false, "strongest_bragg_peak_of_the_cations": 0.222, "barriers_ev": {"electrons": 0.989, "holes": 2.603}, "r2scan_gap_at_one_k_point_ev": 2.3, "largest_force_left_ev_angstrom": 0.138, "structure_from_learned_potential": {"lattice_angstrom": [[9.567, 5.524, 0.0], [-9.567, 5.524, 0.0], [0.0, 0.0, 49.659]], "sites_fractional": [["Ga", 0.0025, 0.5021, 0.5622], ["Ga", 0.1715, 0.8382, 0.5623], ["Ga", 0.9979, 0.0005, 0.5657], ["Ga", 0.1661, 0.3349, 0.5659], ["Ga", 0.3299, 0.6623, 0.5652], ["Ga", 0.3348, 0.1714, 0.5647], ["Ga", 0.5009, 0.498, 0.5639], ["Ga", 0.6595, 0.8299, 0.5664], ["Ga", 0.5073, 0.0023, 0.5642], ["Ga", 0.6637, 0.3292, 0.5628], ["Ga", 0.8403, 0.6685, 0.567], ["Ga", 0.8327, 0.1712, 0.5663], ["N", 0.1687, 0.6679, 0.5507], ["N", 0.3408, 0.0068, 0.5525], ["N", 0.1645, 0.1674, 0.5523], ["N", 0.3316, 0.4963, 0.5516], ["N", 0.4958, 0.8291, 0.5517], ["N", 0.4988, 0.3336, 0.5507], ["N", 0.6726, 0.6694, 0.5534], ["N", 0.8279, 0.9991, 0.5541], ["N", 0.6708, 0.1677, 0.5503], ["N", 0.8323, 0.4994, 0.5523], ["N", 0.0009, 0.8367, 0.552], ["N", 0.0016, 0.3342, 0.5518], ["Ga", 0.1677, 0.6668, 0.512], ["Ga", 0.3354, 0.0018, 0.5128], ["Ga", 0.1661, 0.1669, 0.5131], ["Ga", 0.3326, 0.4991, 0.5128], ["Ga", 0.4993, 0.8323, 0.5128], ["Ga", 0.4994, 0.3332, 0.5121], ["Ga", 0.668, 0.6676, 0.5136], ["Ga", 0.8321, 0.9998, 0.5138], ["Ga", 0.6679, 0.1666, 0.5121], ["Ga", 0.8327, 0.5002, 0.5127], ["Ga", 0.9991, 0.8336, 0.5129], ["Ga", 0.0004, 0.3328, 0.5127], ["N", 0.0, 0.5, 0.4998], ["N", 0.1667, 0.8333, 0.4998], ["N", 0.0, 0.0, 0.4998], ["N", 0.1667, 0.3333, 0.4998], ["N", 0.3333, 0.6667, 0.4998], ["N", 0.3333, 0.1667, 0.4998], ["N", 0.5, 0.5, 0.4998], ["N", 0.6667, 0.8333, 0.4998], ["N", 0.5, 0.0, 0.4998], ["N", 0.6667, 0.3333, 0.4998], ["N", 0.8333, 0.6667, 0.4998], ["N", 0.8333, 0.1667, 0.4998], ["Ga", 0.0, 0.5, 0.4604], ["Ga", 0.1667, 0.8333, 0.4604], ["Ga", 0.0, 0.0, 0.4604], ["Ga", 0.1667, 0.3333, 0.4604], ["Ga", 0.3333, 0.6667, 0.4604], ["Ga", 0.3333, 0.1667, 0.4604], ["Ga", 0.5, 0.5, 0.4604], ["Ga", 0.6667, 0.8333, 0.4604], ["Ga", 0.5, 0.0, 0.4604], ["Ga", 0.6667, 0.3333, 0.4604], ["Ga", 0.8333, 0.6667, 0.4604], ["Ga", 0.8333, 0.1667, 0.4604], ["N", 0.1667, 0.6667, 0.4475], ["N", 0.3333, 1.0, 0.4475], ["N", 0.1667, 0.1667, 0.4475], ["N", 0.3333, 0.5, 0.4475], ["N", 0.5, 0.8333, 0.4475], ["N", 0.5, 0.3333, 0.4475], ["N", 0.6667, 0.6667, 0.4475], ["N", 0.8333, 1.0, 0.4475], ["N", 0.6667, 0.1667, 0.4475], ["N", 0.8333, 0.5, 0.4475], ["N", 0.0, 0.8333, 0.4475], ["N", 1.0, 0.3333, 0.4475], ["Ga", 0.1667, 0.6667, 0.4081], ["Ga", 0.3333, 1.0, 0.4081], ["Ga", 0.1667, 0.1667, 0.4081], ["Ga", 0.3333, 0.5, 0.4081], ["Ga", 0.5, 0.8333, 0.4081], ["Ga", 0.5, 0.3333, 0.4081], ["Ga", 0.6667, 0.6667, 0.4081], ["Ga", 0.8333, 1.0, 0.4081], ["Ga", 0.6667, 0.1667, 0.4081], ["Ga", 0.8333, 0.5, 0.4081], ["Ga", 0.0, 0.8333, 0.4081], ["Ga", 1.0, 0.3333, 0.4081], ["N", 0.0, 0.5, 0.3952], ["N", 0.1667, 0.8333, 0.3952], ["N", 0.0, 0.0, 0.3952], ["N", 0.1667, 0.3333, 0.3952], ["N", 0.3333, 0.6667, 0.3952], ["N", 0.3333, 0.1667, 0.3952], ["N", 0.5, 0.5, 0.3952], ["N", 0.6667, 0.8333, 0.3952], ["N", 0.5, 0.0, 0.3952], ["N", 0.6667, 0.3333, 0.3952], ["N", 0.8333, 0.6667, 0.3952], ["N", 0.8333, 0.1667, 0.3952], ["Ga", 0.0, 0.5, 0.3558], ["Ga", 0.1667, 0.8333, 0.3558], ["Ga", 0.0, 0.0, 0.3558], ["Ga", 0.1667, 0.3333, 0.3558], ["Ga", 0.3333, 0.6667, 0.3558], ["Ga", 0.3333, 0.1667, 0.3558], ["Ga", 0.5, 0.5, 0.3558], ["Ga", 0.6667, 0.8333, 0.3558], ["Ga", 0.5, 0.0, 0.3558], ["Ga", 0.6667, 0.3333, 0.3558], ["Ga", 0.8333, 0.6667, 0.3558], ["Ga", 0.8333, 0.1667, 0.3558], ["N", 0.1667, 0.6667, 0.3429], ["N", 0.3333, 1.0, 0.3429], ["N", 0.1667, 0.1667, 0.3429], ["N", 0.3333, 0.5, 0.3429], ["N", 0.5, 0.8333, 0.3429], ["N", 0.5, 0.3333, 0.3429], ["N", 0.6667, 0.6667, 0.3429], ["N", 0.8333, 1.0, 0.3429], ["N", 0.6667, 0.1667, 0.3429], ["N", 0.8333, 0.5, 0.3429], ["N", 0.0, 0.8333, 0.3429], ["N", 1.0, 0.3333, 0.3429], ["H", 0.3333, 1.0, 0.3224], ["H", 0.1667, 0.1667, 0.3224], ["H", 0.3333, 0.5, 0.3224], ["H", 0.5, 0.8333, 0.3224], ["H", 0.6667, 0.6667, 0.3224], ["H", 0.6667, 0.1667, 0.3224], ["H", 0.8333, 0.5, 0.3224], ["H", 0.0, 0.8333, 0.3224], ["H", 1.0, 0.3333, 0.3224], ["Ga", 0.9956, 0.4976, 0.0004], ["Ga", 0.1676, 0.829, 0.9992], ["Ga", 0.0055, 0.0021, 0.0011], ["Ga", 0.1666, 0.3323, 0.9983], ["Ga", 0.3365, 0.6673, 0.0039], ["Ga", 0.3416, 0.175, 0.9963], ["Ga", 0.5017, 0.505, 0.9995], ["Ga", 0.6735, 0.838, 0.0009], ["Ga", 0.5074, 0.9981, 0.9997], ["Ga", 0.6672, 0.3244, 0.9991], ["Ga", 0.8367, 0.6688, 0.0019], ["Ga", 0.8388, 0.1671, 0.9997], ["N", 0.1654, 0.6633, 0.0136], ["N", 0.3374, 0.0024, 0.0098], ["N", 0.1742, 0.1697, 0.0116], ["N", 0.3329, 0.497, 0.0131], ["N", 0.5058, 0.834, 0.0144], ["N", 0.5055, 0.3376, 0.0117], ["N", 0.6687, 0.6676, 0.0131], ["N", 0.8399, 0.0033, 0.0139], ["N", 0.6703, 0.1637, 0.0137], ["N", 0.8283, 0.4973, 0.0132], ["N", 0.0057, 0.8341, 0.0136], ["N", 0.0037, 0.3351, 0.0127], ["Ga", 0.1656, 0.6661, 0.0526], ["Ga", 0.3342, 0.001, 0.0508], ["Ga", 0.1686, 0.1676, 0.0514], ["Ga", 0.333, 0.4984, 0.0523], ["Ga", 0.5017, 0.8346, 0.053], ["Ga", 0.501, 0.3339, 0.0513], ["Ga", 0.6665, 0.6666, 0.0523], ["Ga", 0.8343, 0.0011, 0.0525], ["Ga", 0.6677, 0.1667, 0.0523], ["Ga", 0.832, 0.499, 0.0523], ["Ga", 0.0011, 0.8336, 0.0525], ["Ga", 0.0009, 0.3335, 0.0518], ["N", 0.0, 0.5, 0.0652], ["N", 0.1667, 0.8333, 0.0652], ["N", 0.0, 0.0, 0.0652], ["N", 0.1667, 0.3333, 0.0652], ["N", 0.3333, 0.6667, 0.0652], ["N", 0.3333, 0.1667, 0.0652], ["N", 0.5, 0.5, 0.0652], ["N", 0.6667, 0.8333, 0.0652], ["N", 0.5, 0.0, 0.0652], ["N", 0.6667, 0.3333, 0.0652], ["N", 0.8333, 0.6667, 0.0652], ["N", 0.8333, 0.1667, 0.0652], ["Ga", 0.0, 0.5, 0.1046], ["Ga", 0.1667, 0.8333, 0.1046], ["Ga", 0.0, 0.0, 0.1046], ["Ga", 0.1667, 0.3333, 0.1046], ["Ga", 0.3333, 0.6667, 0.1046], ["Ga", 0.3333, 0.1667, 0.1046], ["Ga", 0.5, 0.5, 0.1046], ["Ga", 0.6667, 0.8333, 0.1046], ["Ga", 0.5, 0.0, 0.1046], ["Ga", 0.6667, 0.3333, 0.1046], ["Ga", 0.8333, 0.6667, 0.1046], ["Ga", 0.8333, 0.1667, 0.1046], ["N", 0.1667, 0.6667, 0.1175], ["N", 0.3333, 1.0, 0.1175], ["N", 0.1667, 0.1667, 0.1175], ["N", 0.3333, 0.5, 0.1175], ["N", 0.5, 0.8333, 0.1175], ["N", 0.5, 0.3333, 0.1175], ["N", 0.6667, 0.6667, 0.1175], ["N", 0.8333, 1.0, 0.1175], ["N", 0.6667, 0.1667, 0.1175], ["N", 0.8333, 0.5, 0.1175], ["N", 0.0, 0.8333, 0.1175], ["N", 1.0, 0.3333, 0.1175], ["Ga", 0.1667, 0.6667, 0.1569], ["Ga", 0.3333, 1.0, 0.1569], ["Ga", 0.1667, 0.1667, 0.1569], ["Ga", 0.3333, 0.5, 0.1569], ["Ga", 0.5, 0.8333, 0.1569], ["Ga", 0.5, 0.3333, 0.1569], ["Ga", 0.6667, 0.6667, 0.1569], ["Ga", 0.8333, 1.0, 0.1569], ["Ga", 0.6667, 0.1667, 0.1569], ["Ga", 0.8333, 0.5, 0.1569], ["Ga", 0.0, 0.8333, 0.1569], ["Ga", 1.0, 0.3333, 0.1569], ["N", 0.0, 0.5, 0.1698], ["N", 0.1667, 0.8333, 0.1698], ["N", 0.0, 0.0, 0.1698], ["N", 0.1667, 0.3333, 0.1698], ["N", 0.3333, 0.6667, 0.1698], ["N", 0.3333, 0.1667, 0.1698], ["N", 0.5, 0.5, 0.1698], ["N", 0.6667, 0.8333, 0.1698], ["N", 0.5, 0.0, 0.1698], ["N", 0.6667, 0.3333, 0.1698], ["N", 0.8333, 0.6667, 0.1698], ["N", 0.8333, 0.1667, 0.1698], ["Ga", 0.0, 0.5, 0.2092], ["Ga", 0.1667, 0.8333, 0.2092], ["Ga", 0.0, 0.0, 0.2092], ["Ga", 0.1667, 0.3333, 0.2092], ["Ga", 0.3333, 0.6667, 0.2092], ["Ga", 0.3333, 0.1667, 0.2092], ["Ga", 0.5, 0.5, 0.2092], ["Ga", 0.6667, 0.8333, 0.2092], ["Ga", 0.5, 0.0, 0.2092], ["Ga", 0.6667, 0.3333, 0.2092], ["Ga", 0.8333, 0.6667, 0.2092], ["Ga", 0.8333, 0.1667, 0.2092], ["N", 0.1667, 0.6667, 0.2221], ["N", 0.3333, 1.0, 0.2221], ["N", 0.1667, 0.1667, 0.2221], ["N", 0.3333, 0.5, 0.2221], ["N", 0.5, 0.8333, 0.2221], ["N", 0.5, 0.3333, 0.2221], ["N", 0.6667, 0.6667, 0.2221], ["N", 0.8333, 1.0, 0.2221], ["N", 0.6667, 0.1667, 0.2221], ["N", 0.8333, 0.5, 0.2221], ["N", 0.0, 0.8333, 0.2221], ["N", 1.0, 0.3333, 0.2221], ["H", 0.3333, 1.0, 0.2426], ["H", 0.1667, 0.1667, 0.2426], ["H", 0.3333, 0.5, 0.2426], ["H", 0.5, 0.8333, 0.2426], ["H", 0.6667, 0.6667, 0.2426], ["H", 0.6667, 0.1667, 0.2426], ["H", 0.8333, 0.5, 0.2426], ["H", 0.0, 0.8333, 0.2426], ["H", 1.0, 0.3333, 0.2426], ["Ge", 0.7142, 0.5688, 0.768], ["Ge", 0.1053, 0.7339, 0.7983], ["O", 0.2847, 0.6403, 0.6775], ["O", 0.4327, 0.8237, 0.6422], ["O", 0.0018, 0.7107, 0.7702], ["O", 0.3465, 0.005, 0.6383], ["O", 0.0477, 0.5564, 0.8041], ["O", 0.4825, 0.1462, 0.6941], ["O", 0.6563, 0.0503, 0.9181], ["O", 0.1949, 0.8665, 0.7372], ["Ge", 0.9947, 0.828, 0.8501], ["Ge", 0.2394, 0.7258, 0.9438], ["O", 0.2844, 0.8108, 0.7894], ["Ge", 0.3951, 0.592, 0.9407], ["O", 0.8223, 0.5232, 0.8302], ["O", 0.6722, 0.6173, 0.7988], ["Ge", 0.5256, 0.8985, 0.9328], ["O", 0.1648, 0.3426, 0.9614], ["O", 0.1831, 0.8268, 0.5983], ["O", 0.6367, 0.2678, 0.8571], ["O", 0.7184, 0.9488, 0.6467], ["Ge", 0.8642, 0.7204, 0.683], ["O", 0.9438, 0.4775, 0.9647], ["O", 0.0912, 0.8478, 0.8207], ["O", 0.1439, 0.136, 0.701], ["O", 0.6085, 0.7947, 0.6043], ["O", 0.9671, 0.3869, 0.7571], ["Ge", 0.864, 0.9692, 0.6622], ["O", 0.1467, 0.7798, 0.963], ["O", 0.7154, 0.8417, 0.965], ["O", 0.6845, 0.4836, 0.9365], ["Ge", 0.6013, 0.6423, 0.7232], ["O", 0.3249, 0.6256, 0.6014], ["O", 0.02, 0.3056, 0.7037], ["O", 0.5649, 0.5127, 0.7479], ["O", 0.5, 0.4978, 0.6004], ["O", 0.9933, 0.0138, 0.6029], ["Ge", 0.9834, 0.0394, 0.8928], ["O", 0.2914, 0.6875, 0.7356], ["O", 0.0809, 0.3632, 0.9057], ["O", 0.3543, 0.4303, 0.9212], ["O", 0.5603, 0.993, 0.9644], ["Ge", 0.5937, 0.3832, 0.8752], ["O", 0.5953, 0.2715, 0.5965], ["O", 0.8335, 0.2945, 0.8118], ["O", 0.9198, 0.4107, 0.8698], ["O", 0.0386, 0.4129, 0.6528], ["Ge", 0.1077, 0.2473, 0.6818], ["O", 0.4848, 0.3036, 0.9017], ["O", 0.5284, 0.7446, 0.9246], ["Ge", 0.1208, 0.1625, 0.6184], ["O", 0.2362, 0.5855, 0.9269], ["O", 0.1164, 0.7136, 0.6465], ["O", 0.7606, 0.4408, 0.7739], ["Ge", 0.8574, 0.5429, 0.9464], ["O", 0.2052, 0.147, 0.6474], ["O", 0.4937, 0.6124, 0.6494], ["O", 0.8263, 0.3965, 0.6353], ["O", 0.5546, 0.4712, 0.8492], ["Ge", 0.7961, 0.3601, 0.8404], ["Ge", 0.1551, 0.1318, 0.7364], ["Ge", 0.3768, 0.55, 0.6761], ["O", 0.9077, 0.8414, 0.6561], ["O", 0.2948, 0.1793, 0.6014], ["Ge", 0.7134, 0.1756, 0.9458], ["O", 0.6952, 0.6702, 0.6932], ["O", 0.2831, 0.8628, 0.6893], ["O", 0.8143, 0.7582, 0.845], ["Ge", 0.7248, 0.9674, 0.7187], ["O", 0.361, 0.6976, 0.9672], ["O", 0.6444, 0.2693, 0.9628], ["Ge", 0.3589, 0.1648, 0.6342], ["O", 0.0324, 0.5239, 0.6004], ["O", 0.8831, 0.6663, 0.6032], ["O", 0.3583, 0.8709, 0.9248], ["O", 0.3215, 0.1508, 0.7387], ["O", 0.9985, 0.8014, 0.7063], ["O", 0.5201, 0.2976, 0.6451], ["O", 0.8056, 0.3078, 0.9181], ["Ge", 0.6314, 0.1459, 0.6827], ["Ge", 0.2935, 0.844, 0.6529], ["O", 0.0393, 0.5691, 0.7033], ["O", 0.8531, 0.5718, 0.6693], ["Ge", 0.1699, 0.3105, 0.9276], ["Ge", 0.9676, 0.3658, 0.6207], ["Ge", 0.9032, 0.4269, 0.7856], ["O", 0.9914, 0.1471, 0.6539], ["O", 0.6296, 0.1255, 0.6469], ["Ge", 0.2157, 0.688, 0.7043], ["O", 0.0393, 0.7181, 0.8683], ["O", 0.0064, 0.9871, 0.9643], ["Ge", 0.9092, 0.2763, 0.8962], ["O", 0.6238, 0.8064, 0.7342], ["O", 0.5816, 0.0205, 0.5979], ["Ti", 0.9243, 0.4579, 0.6757], ["O", 0.9799, 0.6134, 0.9191], ["O", 0.8479, 0.1713, 0.963], ["O", 0.8093, 0.7068, 0.745], ["O", 0.4576, 0.9864, 0.743], ["Ge", 0.5894, 0.9311, 0.6252], ["O", 0.7776, 0.3032, 0.6909], ["O", 0.8516, 0.2197, 0.6025], ["O", 0.1273, 0.1484, 0.9133], ["Ge", 0.3151, 0.8301, 0.7551], ["Ge", 0.9262, 0.5708, 0.8862], ["Ti", 0.492, 0.3708, 0.9377], ["Ge", 0.4679, 0.6204, 0.615], ["Ge", 0.9756, 0.2598, 0.7382], ["O", 0.0492, 0.99, 0.865], ["Ge", 0.0424, 0.6885, 0.6139], ["O", 0.4878, 0.5262, 0.962], ["O", 0.1315, 0.3164, 0.6047], ["O", 0.0294, 0.9765, 0.7513], ["Ti", 0.3603, 0.0354, 0.7196], ["O", 0.1215, 0.2551, 0.7511], ["O", 0.755, 0.5324, 0.8839], ["Ge", 0.9993, 0.8106, 0.7419], ["O", 0.8141, 0.105, 0.7415], ["O", 0.8554, 0.9752, 0.6974], ["O", 0.8899, 0.124, 0.8809], ["O", 0.4329, 0.5507, 0.7084], ["Ge", 0.6527, 0.2777, 0.6286], ["O", 0.6169, 0.9961, 0.697], ["O", 0.8644, 0.6909, 0.9638], ["O", 0.2587, 0.3781, 0.6674], ["Ge", 0.7066, 0.591, 0.8317], ["O", 0.3794, 0.2351, 0.9601], ["O", 0.8746, 0.8905, 0.9115], ["Ti", 0.8605, 0.8529, 0.948]]}, "structure_after_r2scan": {"lattice_angstrom": [[9.567, 5.524, 0.0], [-9.567, 5.524, 0.0], [0.0, 0.0, 49.659]], "sites_fractional": [["Ga", 0.0019, 0.5027, 0.5628], ["Ga", 0.1713, 0.8385, 0.5628], ["Ga", 0.9961, 0.9992, 0.5649], ["Ga", 0.1676, 0.3355, 0.565], ["Ga", 0.3289, 0.6626, 0.5649], ["Ga", 0.3351, 0.1699, 0.5648], ["Ga", 0.5001, 0.4985, 0.5641], ["Ga", 0.6585, 0.8298, 0.5667], ["Ga", 0.5068, 0.0022, 0.5648], ["Ga", 0.6624, 0.3295, 0.5632], ["Ga", 0.8385, 0.6687, 0.5668], ["Ga", 0.8349, 0.1741, 0.5666], ["N", 0.1674, 0.668, 0.551], ["N", 0.3405, 0.006, 0.5525], ["N", 0.1651, 0.1665, 0.5521], ["N", 0.3327, 0.4983, 0.5513], ["N", 0.496, 0.8301, 0.552], ["N", 0.4978, 0.3339, 0.5508], ["N", 0.6714, 0.67, 0.5536], ["N", 0.8265, 0.0001, 0.5542], ["N", 0.6708, 0.168, 0.551], ["N", 0.8316, 0.4993, 0.5525], ["N", 0.0005, 0.8358, 0.5518], ["N", 0.0019, 0.3359, 0.552], ["Ga", 0.1676, 0.6668, 0.5122], ["Ga", 0.3352, 0.0016, 0.5128], ["Ga", 0.1664, 0.1669, 0.5129], ["Ga", 0.3329, 0.4995, 0.5126], ["Ga", 0.4995, 0.8327, 0.5129], ["Ga", 0.4992, 0.3334, 0.5122], ["Ga", 0.668, 0.6678, 0.5135], ["Ga", 0.8316, 0.0, 0.5138], ["Ga", 0.6677, 0.1666, 0.5124], ["Ga", 0.8328, 0.5003, 0.5128], ["Ga", 0.9994, 0.8336, 0.5128], ["Ga", 0.0002, 0.3331, 0.5127], ["N", 0.0, 0.5, 0.4998], ["N", 0.1667, 0.8333, 0.4998], ["N", 0.0, 0.0, 0.4998], ["N", 0.1667, 0.3333, 0.4998], ["N", 0.3333, 0.6667, 0.4998], ["N", 0.3333, 0.1667, 0.4998], ["N", 0.5, 0.5, 0.4998], ["N", 0.6667, 0.8333, 0.4998], ["N", 0.5, 0.0, 0.4998], ["N", 0.6667, 0.3333, 0.4998], ["N", 0.8333, 0.6667, 0.4998], ["N", 0.8333, 0.1667, 0.4998], ["Ga", 0.0, 0.5, 0.4604], ["Ga", 0.1667, 0.8333, 0.4604], ["Ga", 0.0, 0.0, 0.4604], ["Ga", 0.1667, 0.3333, 0.4604], ["Ga", 0.3333, 0.6667, 0.4604], ["Ga", 0.3333, 0.1667, 0.4604], ["Ga", 0.5, 0.5, 0.4604], ["Ga", 0.6667, 0.8333, 0.4604], ["Ga", 0.5, 0.0, 0.4604], ["Ga", 0.6667, 0.3333, 0.4604], ["Ga", 0.8333, 0.6667, 0.4604], ["Ga", 0.8333, 0.1667, 0.4604], ["N", 0.1667, 0.6667, 0.4475], ["N", 0.3333, 1.0, 0.4475], ["N", 0.1667, 0.1667, 0.4475], ["N", 0.3333, 0.5, 0.4475], ["N", 0.5, 0.8333, 0.4475], ["N", 0.5, 0.3333, 0.4475], ["N", 0.6667, 0.6667, 0.4475], ["N", 0.8333, 1.0, 0.4475], ["N", 0.6667, 0.1667, 0.4475], ["N", 0.8333, 0.5, 0.4475], ["N", 0.0, 0.8333, 0.4475], ["N", 1.0, 0.3333, 0.4475], ["Ga", 0.1667, 0.6667, 0.4081], ["Ga", 0.3333, 1.0, 0.4081], ["Ga", 0.1667, 0.1667, 0.4081], ["Ga", 0.3333, 0.5, 0.4081], ["Ga", 0.5, 0.8333, 0.4081], ["Ga", 0.5, 0.3333, 0.4081], ["Ga", 0.6667, 0.6667, 0.4081], ["Ga", 0.8333, 1.0, 0.4081], ["Ga", 0.6667, 0.1667, 0.4081], ["Ga", 0.8333, 0.5, 0.4081], ["Ga", 0.0, 0.8333, 0.4081], ["Ga", 1.0, 0.3333, 0.4081], ["N", 0.0, 0.5, 0.3952], ["N", 0.1667, 0.8333, 0.3952], ["N", 0.0, 0.0, 0.3952], ["N", 0.1667, 0.3333, 0.3952], ["N", 0.3333, 0.6667, 0.3952], ["N", 0.3333, 0.1667, 0.3952], ["N", 0.5, 0.5, 0.3952], ["N", 0.6667, 0.8333, 0.3952], ["N", 0.5, 0.0, 0.3952], ["N", 0.6667, 0.3333, 0.3952], ["N", 0.8333, 0.6667, 0.3952], ["N", 0.8333, 0.1667, 0.3952], ["Ga", 0.0, 0.5, 0.3558], ["Ga", 0.1667, 0.8333, 0.3558], ["Ga", 0.0, 0.0, 0.3558], ["Ga", 0.1667, 0.3333, 0.3558], ["Ga", 0.3333, 0.6667, 0.3558], ["Ga", 0.3333, 0.1667, 0.3558], ["Ga", 0.5, 0.5, 0.3558], ["Ga", 0.6667, 0.8333, 0.3558], ["Ga", 0.5, 0.0, 0.3558], ["Ga", 0.6667, 0.3333, 0.3558], ["Ga", 0.8333, 0.6667, 0.3558], ["Ga", 0.8333, 0.1667, 0.3558], ["N", 0.1667, 0.6667, 0.3429], ["N", 0.3333, 1.0, 0.3429], ["N", 0.1667, 0.1667, 0.3429], ["N", 0.3333, 0.5, 0.3429], ["N", 0.5, 0.8333, 0.3429], ["N", 0.5, 0.3333, 0.3429], ["N", 0.6667, 0.6667, 0.3429], ["N", 0.8333, 1.0, 0.3429], ["N", 0.6667, 0.1667, 0.3429], ["N", 0.8333, 0.5, 0.3429], ["N", 0.0, 0.8333, 0.3429], ["N", 1.0, 0.3333, 0.3429], ["H", 0.3333, 1.0, 0.3224], ["H", 0.1667, 0.1667, 0.3224], ["H", 0.3333, 0.5, 0.3224], ["H", 0.5, 0.8333, 0.3224], ["H", 0.6667, 0.6667, 0.3224], ["H", 0.6667, 0.1667, 0.3224], ["H", 0.8333, 0.5, 0.3224], ["H", 0.0, 0.8333, 0.3224], ["H", 1.0, 0.3333, 0.3224], ["Ga", 0.9921, 0.4965, 0.0001], ["Ga", 0.1643, 0.8283, 0.9993], ["Ga", 0.002, 0.0006, 0.0009], ["Ga", 0.1633, 0.3318, 0.9983], ["Ga", 0.3334, 0.6667, 0.0039], ["Ga", 0.338, 0.1734, 0.997], ["Ga", 0.4984, 0.5045, 0.9995], ["Ga", 0.6706, 0.8369, 0.001], ["Ga", 0.5046, 0.9973, 0.0], ["Ga", 0.6638, 0.3232, 0.9998], ["Ga", 0.8339, 0.6677, 0.0019], ["Ga", 0.8359, 0.1662, 0.9996], ["N", 0.1625, 0.6625, 0.0135], ["N", 0.3348, 0.0014, 0.01], ["N", 0.1705, 0.1688, 0.0116], ["N", 0.33, 0.4964, 0.0131], ["N", 0.503, 0.833, 0.0144], ["N", 0.5025, 0.3373, 0.0118], ["N", 0.6661, 0.6667, 0.0131], ["N", 0.8373, 0.0024, 0.0138], ["N", 0.668, 0.1624, 0.014], ["N", 0.826, 0.4967, 0.0133], ["N", 0.0028, 0.8333, 0.0135], ["N", 0.0006, 0.3345, 0.0126], ["Ga", 0.1651, 0.6658, 0.0525], ["Ga", 0.3337, 0.0008, 0.051], ["Ga", 0.1678, 0.1676, 0.0514], ["Ga", 0.3325, 0.4983, 0.0523], ["Ga", 0.5014, 0.8344, 0.053], ["Ga", 0.5006, 0.334, 0.0515], ["Ga", 0.6662, 0.6664, 0.0523], ["Ga", 0.8339, 0.0009, 0.0525], ["Ga", 0.6673, 0.1662, 0.0525], ["Ga", 0.8319, 0.499, 0.0524], ["Ga", 0.0007, 0.8337, 0.0525], ["Ga", 0.0003, 0.3334, 0.0518], ["N", 0.0, 0.5, 0.0652], ["N", 0.1667, 0.8333, 0.0652], ["N", 0.0, 0.0, 0.0652], ["N", 0.1667, 0.3333, 0.0652], ["N", 0.3333, 0.6667, 0.0652], ["N", 0.3333, 0.1667, 0.0652], ["N", 0.5, 0.5, 0.0652], ["N", 0.6667, 0.8333, 0.0652], ["N", 0.5, 0.0, 0.0652], ["N", 0.6667, 0.3333, 0.0652], ["N", 0.8333, 0.6667, 0.0652], ["N", 0.8333, 0.1667, 0.0652], ["Ga", 0.0, 0.5, 0.1046], ["Ga", 0.1667, 0.8333, 0.1046], ["Ga", 0.0, 0.0, 0.1046], ["Ga", 0.1667, 0.3333, 0.1046], ["Ga", 0.3333, 0.6667, 0.1046], ["Ga", 0.3333, 0.1667, 0.1046], ["Ga", 0.5, 0.5, 0.1046], ["Ga", 0.6667, 0.8333, 0.1046], ["Ga", 0.5, 0.0, 0.1046], ["Ga", 0.6667, 0.3333, 0.1046], ["Ga", 0.8333, 0.6667, 0.1046], ["Ga", 0.8333, 0.1667, 0.1046], ["N", 0.1667, 0.6667, 0.1175], ["N", 0.3333, 1.0, 0.1175], ["N", 0.1667, 0.1667, 0.1175], ["N", 0.3333, 0.5, 0.1175], ["N", 0.5, 0.8333, 0.1175], ["N", 0.5, 0.3333, 0.1175], ["N", 0.6667, 0.6667, 0.1175], ["N", 0.8333, 1.0, 0.1175], ["N", 0.6667, 0.1667, 0.1175], ["N", 0.8333, 0.5, 0.1175], ["N", 0.0, 0.8333, 0.1175], ["N", 1.0, 0.3333, 0.1175], ["Ga", 0.1667, 0.6667, 0.1569], ["Ga", 0.3333, 1.0, 0.1569], ["Ga", 0.1667, 0.1667, 0.1569], ["Ga", 0.3333, 0.5, 0.1569], ["Ga", 0.5, 0.8333, 0.1569], ["Ga", 0.5, 0.3333, 0.1569], ["Ga", 0.6667, 0.6667, 0.1569], ["Ga", 0.8333, 1.0, 0.1569], ["Ga", 0.6667, 0.1667, 0.1569], ["Ga", 0.8333, 0.5, 0.1569], ["Ga", 0.0, 0.8333, 0.1569], ["Ga", 1.0, 0.3333, 0.1569], ["N", 0.0, 0.5, 0.1698], ["N", 0.1667, 0.8333, 0.1698], ["N", 0.0, 0.0, 0.1698], ["N", 0.1667, 0.3333, 0.1698], ["N", 0.3333, 0.6667, 0.1698], ["N", 0.3333, 0.1667, 0.1698], ["N", 0.5, 0.5, 0.1698], ["N", 0.6667, 0.8333, 0.1698], ["N", 0.5, 0.0, 0.1698], ["N", 0.6667, 0.3333, 0.1698], ["N", 0.8333, 0.6667, 0.1698], ["N", 0.8333, 0.1667, 0.1698], ["Ga", 0.0, 0.5, 0.2092], ["Ga", 0.1667, 0.8333, 0.2092], ["Ga", 0.0, 0.0, 0.2092], ["Ga", 0.1667, 0.3333, 0.2092], ["Ga", 0.3333, 0.6667, 0.2092], ["Ga", 0.3333, 0.1667, 0.2092], ["Ga", 0.5, 0.5, 0.2092], ["Ga", 0.6667, 0.8333, 0.2092], ["Ga", 0.5, 0.0, 0.2092], ["Ga", 0.6667, 0.3333, 0.2092], ["Ga", 0.8333, 0.6667, 0.2092], ["Ga", 0.8333, 0.1667, 0.2092], ["N", 0.1667, 0.6667, 0.2221], ["N", 0.3333, 1.0, 0.2221], ["N", 0.1667, 0.1667, 0.2221], ["N", 0.3333, 0.5, 0.2221], ["N", 0.5, 0.8333, 0.2221], ["N", 0.5, 0.3333, 0.2221], ["N", 0.6667, 0.6667, 0.2221], ["N", 0.8333, 1.0, 0.2221], ["N", 0.6667, 0.1667, 0.2221], ["N", 0.8333, 0.5, 0.2221], ["N", 0.0, 0.8333, 0.2221], ["N", 1.0, 0.3333, 0.2221], ["H", 0.3333, 1.0, 0.2426], ["H", 0.1667, 0.1667, 0.2426], ["H", 0.3333, 0.5, 0.2426], ["H", 0.5, 0.8333, 0.2426], ["H", 0.6667, 0.6667, 0.2426], ["H", 0.6667, 0.1667, 0.2426], ["H", 0.8333, 0.5, 0.2426], ["H", 0.0, 0.8333, 0.2426], ["H", 1.0, 0.3333, 0.2426], ["Ge", 0.6857, 0.5717, 0.7699], ["Ge", 0.079, 0.7314, 0.7993], ["O", 0.2621, 0.6435, 0.6781], ["O", 0.4185, 0.8208, 0.6435], ["O", 0.9903, 0.7017, 0.7688], ["O", 0.3284, 0.0003, 0.6436], ["O", 0.0182, 0.555, 0.8062], ["O", 0.4668, 0.1531, 0.6964], ["O", 0.6489, 0.0477, 0.9183], ["O", 0.1787, 0.8811, 0.7388], ["Ge", 0.9602, 0.8221, 0.8503], ["Ge", 0.232, 0.7259, 0.944], ["O", 0.2599, 0.816, 0.7915], ["Ge", 0.3838, 0.5888, 0.9405], ["O", 0.788, 0.516, 0.8307], ["O", 0.6315, 0.6051, 0.8008], ["Ge", 0.518, 0.8953, 0.9327], ["O", 0.1542, 0.3419, 0.9614], ["O", 0.1788, 0.8275, 0.599], ["O", 0.6104, 0.2589, 0.8578], ["O", 0.6992, 0.9476, 0.6488], ["Ge", 0.8391, 0.7177, 0.6854], ["O", 0.9388, 0.4783, 0.9645], ["O", 0.0479, 0.8414, 0.8196], ["O", 0.126, 0.1366, 0.7036], ["O", 0.5994, 0.7948, 0.605], ["O", 0.9461, 0.3909, 0.7586], ["Ge", 0.8442, 0.9707, 0.6652], ["O", 0.1394, 0.7799, 0.9632], ["O", 0.7035, 0.8373, 0.9649], ["O", 0.6692, 0.4764, 0.9374], ["Ge", 0.5704, 0.6455, 0.7243], ["O", 0.3184, 0.6259, 0.6012], ["O", 0.0032, 0.308, 0.7064], ["O", 0.5407, 0.5177, 0.7486], ["O", 0.4976, 0.4999, 0.6007], ["O", 0.9876, 0.0105, 0.602], ["Ge", 0.9625, 0.038, 0.893], ["O", 0.2691, 0.6937, 0.7382], ["O", 0.0653, 0.3644, 0.9055], ["O", 0.3393, 0.427, 0.921], ["O", 0.552, 0.9922, 0.9642], ["Ge", 0.5657, 0.3716, 0.8761], ["O", 0.5898, 0.276, 0.5967], ["O", 0.8047, 0.2932, 0.8115], ["O", 0.8953, 0.4066, 0.8696], ["O", 0.0173, 0.4137, 0.6544], ["Ge", 0.0861, 0.2454, 0.6842], ["O", 0.462, 0.2902, 0.9032], ["O", 0.5181, 0.7401, 0.9242], ["Ge", 0.124, 0.1613, 0.6149], ["O", 0.2243, 0.5834, 0.9272], ["O", 0.0989, 0.713, 0.6476], ["O", 0.7351, 0.4444, 0.774], ["Ge", 0.8434, 0.5353, 0.9464], ["O", 0.1859, 0.1489, 0.647], ["O", 0.4716, 0.6051, 0.65], ["O", 0.8051, 0.3998, 0.6362], ["O", 0.5213, 0.4592, 0.8512], ["Ge", 0.7676, 0.3548, 0.8406], ["Ge", 0.1376, 0.1359, 0.7391], ["Ge", 0.3521, 0.5497, 0.6763], ["O", 0.886, 0.8413, 0.659], ["O", 0.2888, 0.1633, 0.6019], ["Ge", 0.7033, 0.171, 0.9464], ["O", 0.6695, 0.6644, 0.6957], ["O", 0.2656, 0.8619, 0.6917], ["O", 0.7788, 0.7495, 0.8468], ["Ge", 0.7039, 0.9709, 0.721], ["O", 0.3537, 0.6967, 0.9671], ["O", 0.6392, 0.2677, 0.9638], ["Ge", 0.3398, 0.1557, 0.6367], ["O", 0.0208, 0.5247, 0.6015], ["O", 0.8765, 0.6705, 0.6033], ["O", 0.3512, 0.8699, 0.9248], ["O", 0.3072, 0.1623, 0.7414], ["O", 0.9705, 0.792, 0.7093], ["O", 0.5, 0.2961, 0.6459], ["O", 0.7909, 0.3055, 0.9189], ["Ge", 0.6143, 0.1513, 0.6843], ["Ge", 0.2778, 0.8347, 0.6557], ["O", 0.0212, 0.5681, 0.7053], ["O", 0.8324, 0.5725, 0.671], ["Ge", 0.1539, 0.3109, 0.9274], ["Ge", 0.9418, 0.3699, 0.6226], ["Ge", 0.8765, 0.4299, 0.7862], ["O", 0.967, 0.1462, 0.6583], ["O", 0.615, 0.1304, 0.6488], ["Ge", 0.1967, 0.6889, 0.7065], ["O", 0.0086, 0.7129, 0.8676], ["O", 0.9936, 0.9813, 0.9641], ["Ge", 0.8928, 0.2766, 0.8962], ["O", 0.5962, 0.8092, 0.7359], ["O", 0.5608, 0.0202, 0.6001], ["Ti", 0.9072, 0.4619, 0.6776], ["O", 0.9596, 0.6082, 0.9184], ["O", 0.841, 0.1687, 0.9629], ["O", 0.7889, 0.7223, 0.7508], ["O", 0.4396, 0.9927, 0.7459], ["Ge", 0.5733, 0.9247, 0.6258], ["O", 0.7621, 0.307, 0.6928], ["O", 0.8503, 0.2216, 0.6033], ["O", 0.1069, 0.1467, 0.9134], ["Ge", 0.2919, 0.8377, 0.7572], ["Ge", 0.8995, 0.5652, 0.8859], ["Ti", 0.4763, 0.3659, 0.9384], ["Ge", 0.4583, 0.6173, 0.6153], ["Ge", 0.9565, 0.2626, 0.7405], ["O", 0.0226, 0.9862, 0.8647], ["Ge", 0.0348, 0.6929, 0.6144], ["O", 0.4746, 0.5211, 0.962], ["O", 0.1435, 0.3176, 0.6028], ["O", 0.0125, 0.9805, 0.754], ["Ti", 0.346, 0.046, 0.7224], ["O", 0.1013, 0.2574, 0.7539], ["O", 0.7268, 0.522, 0.8846], ["Ge", 0.9754, 0.8125, 0.7443], ["O", 0.7944, 0.1081, 0.7439], ["O", 0.8308, 0.9672, 0.7006], ["O", 0.8715, 0.1241, 0.8809], ["O", 0.4045, 0.559, 0.7092], ["Ge", 0.6322, 0.2766, 0.6295], ["O", 0.5991, 0.0019, 0.699], ["O", 0.853, 0.6856, 0.9637], ["O", 0.2363, 0.3759, 0.6695], ["Ge", 0.6708, 0.5819, 0.8335], ["O", 0.3682, 0.2297, 0.9608], ["O", 0.856, 0.8886, 0.9115], ["Ti", 0.8481, 0.8474, 0.9479]]}, "definitions": "The barrier for holes is the channel's valence edge less the insulator's, and that for electrons is the insulator's conduction edge less the channel's. By our own rule, the glass's valence edge passes over one filled level for every 20 anions, which in oxides usually puts it 0.2 to 0.7 eV under the highest, and with nitrogen can put it further. Its conduction edge passes over up to as many empty levels that are spread over fewer than ten atoms.", "run_times": ["r²SCAN and HSE06 on the channel's crystal (4 atoms): 11 s on 16 vCPUs (Intel Xeon).", "melt, quench and vibrations of the glass with PET-MAD, 6 runs (114 atoms): 1,868 to 2,656 s each on 4 vCPUs (AMD EPYC).", "r²SCAN relaxation of the glass in the DFT code, 6 runs (114 atoms): 169 to 753 s each on 16 vCPUs (AMD EPYC).", "levels of the glass in the DFT code, once with HSE06 and twice with dielectric-dependent PBE0, 6 runs (114 atoms): 479 to 889 s each on 16 vCPUs (AMD EPYC, Intel Xeon).", "melt and quench of the insulator on the channel with PET-MAD, 10 runs (297 atoms): 1,477 to 2,545 s each on 16 vCPUs (AMD EPYC).", "r²SCAN relaxation of the stack in the DFT code, 10 runs (387 atoms): 447 to 1,487 s each on 16 vCPUs (Intel Xeon)."]}